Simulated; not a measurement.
{"formula": "C10H6O4", "space_group": "P2_1/c", "property": "Bader charges", "method": {"name": "r²SCAN+rVV10, with Bader's analysis of the density", "program": "our DFT code", "known_error": "In our tests on over 100 crystals, our DFT code's and VASP's mean charges of an element differed by 0.01 e in the median, and by about 0.3 e at most, in perchlorates, where our DFT code's match a calculation with all the electrons."}, "notes": ["Sites are numbered by element in the order of the structure's list, and are given only where an element's atoms differ by 0.05 e or more.", "A Bader charge is not an oxidation state: in a salt it's usually smaller, and in an alloy it also counts how the atoms share the space.", "Our own script averages the atoms' charges, and gives any maximum of the density on a bond between two like atoms of a non-metal or metalloid to those atoms."], "caution": "The crystal's structure or ground state is in some doubt; see the notes after the results.", "structure": {"cell": {"a": 6.005, "b": 12.095, "c": 5.553, "beta": 108.86}, "sites": [["C", "4e", 0.0809, 0.0224, 0.4439], ["C", "4e", 0.1775, 0.6282, 0.6697], ["C", "4e", 0.1907, 0.5182, 0.7771], ["C", "4e", 0.3014, 0.1563, 0.378], ["C", "4e", 0.3313, 0.0705, 0.2354], ["H", "4e", 0.0692, 0.6894, 0.7268], ["H", "4e", 0.376, 0.2381, 0.4146], ["H", "4e", 0.4455, 0.0693, 0.1199], ["O", "4e", 0.1495, 0.1283, 0.506], ["O", "4e", 0.2852, 0.6536, 0.5244]], "relaxed_in": "r²SCAN+rVV10", "starting_structure": "a measured one from the Crystallography Open Database"}, "values": {"mean_charges_e": {"C": 0.39, "H": 0.13, "O": -1.17}, "charges_of_unlike_sites_e": {"C1": 0.52, "C2": 1.01, "C3": 0.01, "C4": 0.38, "C5": 0.01, "H1": 0.09, "H2": 0.16, "H3": 0.15}, "mean_basin_volumes_Å3": {"C": 9.4, "H": 5.5, "O": 15.9}}, "ground_state": {"method": "r²SCAN+rVV10", "program": "our DFT code", "energy_above_hull_meV_per_atom": 351, "magnetic_order": "none"}, "notes_on_the_results": {"notes": ["The remaining notes are on the crystal's structure and ground state.", "In our tests on crystals of molecules, so narrow a gap in r²SCAN+rVV10 was typically 25 to 40% narrower than HSE06's, which may itself be too narrow."]}, "run_times": {"this_property": ["Our DFT code, r²SCAN+rVV10 single point with Bader charges (40 atoms, 96 k-points): 22 s on 16 vCPUs (Intel Xeon)."]}}